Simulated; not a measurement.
{"formula": "TlCoPaS3", "space_group": "Cmcm", "property": "electric field gradients and quadrupole couplings", "method": {"name": "r²SCAN", "program": "dft", "known_error": "In our tests on 74 crystals, none a known magnet or with a U, 83 quadrupole couplings lay typically 10% from the measured ones, but small ones can be far off, and in four salts with nearly degenerate d orbitals Fe's Mössbauer splittings were mostly 1.6 to 3 times too large."}, "notes": ["The gradients are for atoms at rest. Vzz is the tensor's principal value of largest size. A coupling is the size of eQVzz/h, for the isotope's tabulated quadrupole moment Q (Stone, IAEA, INDC(NDS)-0833, 2021). A site's number counts its element's sites in the structure's order.", "Spin–orbit coupling is left out, which can move the gradients at and beside Tl and Pa. In our tests it moved some heavy elements' by next to nothing, and Bi's in Bi₂Se₃ by over half.", "We haven't compared a gradient at Tl with measurement, so the known error doesn't cover it.", "The gradients are those of the magnetic state, whose order, uneven filling of the orbitals or slight distortion can give a site a gradient or an asymmetry that the structure's symmetry forbids. Where it makes a site's atoms differ, the largest is given. An NQR line leaves out the hyperfine field of that order, which would split it.", "The remaining notes are on the crystal's structure and ground state.", "Few compounds of Pa have been made, so a missing competing phase is likelier than usual.", "A partly filled 5f shell has several states in r²SCAN, and a calculation can end in one that is up to 0.1 eV per atom above the lowest, with another gap and another ranking of the magnetic orders.", "r²SCAN puts the filled 5f levels of protactinium too high and the empty ones too low, which can close a gap, and then makes its magnetic order unreliable.", "Without a U, r²SCAN can turn an insulating sulfide or selenide with moments into a metal, as r²SCAN did GaV₄S₈ in our tests, though most such metals had no gap in HSE06 either.", "r²SCAN can give a metal moments that are too large, or that the real one lacks, and can choose the wrong order.", "r²SCAN puts the magnetic metals Cr, Fe and Co too low in energy beside many of their compounds, so this crystal's energy above the hull may be too high."], "caution": "Some of these results are doubtful; see the notes after them.", "structure": {"cell": {"a": 3.804, "b": 14.631, "c": 10.099}, "sites": [["Tl", "4c", 0, 0.2535, 0.25], ["Co", "4c", 0, 0.5332, 0.25], ["Pa", "4a", 0, 0, 0], ["S", "4c", 0, 0.9378, 0.25], ["S", "8f", 0, 0.3757, 0.5669]], "relaxed_in": "r²SCAN", "starting_structure": "a calculated one from the Alexandria database"}, "values": {"sites": {"Tl": {"Vzz_1e21_V_per_m2": 3.71, "asymmetry": 0.93}, "Co": {"Vzz_1e21_V_per_m2": 6.1, "asymmetry": 0.36, "Vzz_axis": "along a", "isotope": "59Co", "quadrupole_coupling_size_MHz": 61.9, "highest_NQR_line_MHz": 13.1}, "Pa": {"Vzz_1e21_V_per_m2": null}, "S1": {"Vzz_1e21_V_per_m2": -4.81, "asymmetry": 0.8, "isotope": "33S", "quadrupole_coupling_size_MHz": 8.07, "highest_NQR_line_MHz": 4.45}, "S2": {"Vzz_1e21_V_per_m2": 4.22, "asymmetry": 0.34, "isotope": "33S", "quadrupole_coupling_size_MHz": 7.09, "highest_NQR_line_MHz": 3.61}}}, "ground_state": {"method": "r²SCAN", "program": "dft", "energy_above_hull_meV_per_atom": 1, "magnetic_order": "ferrimagnetic", "kind_of_order_is_decided_in_this_method": false}, "notes_on_the_results": {"notes": ["In 10²¹ V/m², Vzz comes out as +9.93 (asymmetry 0.72) at Pa. That isn't given as a value, since the f shell may be partly filled, and this calculation can't be relied on for which of its orbitals are filled.", "By Löwdin's projections, Co's d orbitals hold 7.75 electrons, and dxy + dx²−y² − (dxz + dyz)/2 − dz² is +0.15, with z along the axis of Vzz. These counts move charge from anions to cations, so they compare only between sites with like neighbours, and to about 0.03 electron. A positive imbalance makes Vzz more positive, but uneven p orbitals, which aren't counted, often outweigh it.", "At Tl, S1 and S2, a coarser mesh of k-points may change the gradient by up to a quarter, or by 0.04 × 10²¹ V/m² where it is small.", "Where the asymmetry is near 1, Vzz's sign and axis say little.", "The remaining notes are on the crystal's structure and ground state.", "The ground state's moments on protactinium are the spins alone, without the orbital moments that spin–orbit coupling brings. The real moments on protactinium, and their order, may be quite different, or they may vanish.", "The magnetic order is undecided, since the lowest states are too close to rank with confidence."]}, "run_times": {"this_property": ["r²SCAN single point with electric field gradients, 2 runs (12 atoms, spin-polarised): 89 s (432 k-points) and 2.3 min (800 k-points) on 16 vCPUs (Intel Xeon).", "r²SCAN single point (12 atoms, 432 k-points, spin-polarised): 2.0 min on 16 vCPUs (Intel Xeon).", "Together these used 92 vCPU-minutes."]}}